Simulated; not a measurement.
{"formula": "ZnNiFe4O8", "space_group": "R3m", "property": "orbital make-up of the electronic states", "method": {"name": "r²SCAN+U (U = 2.4 eV on Ni and 2.5 eV on Fe), with Löwdin's projections of the states", "program": "our DFT code", "known_error": "In our tests on eleven compounds of Cr to Ni, VASP's U, which acts on other orbitals than our DFT code's, gave the d states 1 to 9 points more of the valence edge, in one made the lowest empty state another band's, and moved the d states' centre up by up to 0.4 eV and the anion's p down by up to 0.6 in the five where those were compared, while another choice of orbitals often changes a share by 10 to 60% of itself."}, "notes": ["Our DFT code projects the states on free atoms' orbitals, made orthogonal by Löwdin's method, and our own script averages over energy, so counts and shares are approximate.", "A shell's centre is the mean energy of the middle 80% of its filled states, over all its element's atoms, and its marks are the means around their 10% and 90% points. Its count includes its share of the bonds, so a formally empty shell has one too.", "What a shell has below the lowest energy that is counted, as in the 2s bands of N, O and F, is left out, so its count can be short.", "In our tests against measurement (in arXiv:1505.05245 and arXiv:2007.11150), r²SCAN put the d states of Zn and Cd 1.6 to 3.2 eV too high.", "Energies are from the valence-band top, and states are counted down to −12 eV, or −17 for Zn 3d. A shell may have gaps between its marks, so its centre is a mean and needn't be a level. Weight in a distant band can pull a mark far out, and the centre too.", "The U lowers the filled states of the shell that it acts on and raises the empty ones, so these figures depend on its size.", "The shares of the highest filled and the lowest empty state are means over any states that are degenerate with them. Those within 0.3 eV can differ, since a flatter band nearby can outweigh that state.", "The rest of the states lies in shells that aren't named, such as most elements' outer s, or in no orbital, as between the atoms. Most metals' empty p shells aren't projected on, so their neighbours' counts and shares take in part of that weight.", "The remaining notes are on the crystal's structure and ground state.", "In our tests on oxides, the gap in r²SCAN with a U missed measured ones by 0.5 eV on average, and was about as often too wide as too narrow.", "r²SCAN+U can choose the wrong magnetic order, or give one to a crystal that really has none."], "caution": "The crystal's structure or ground state is in some doubt; see the notes after the results.", "values": {"filled_shells": {"Zn 3d": {"electrons_per_atom": 9.9, "centre_eV": -4.63, "lower_mark_eV": -5.7, "upper_mark_eV": -2.4}, "Ni 3d": {"electrons_per_atom": 8.2, "centre_eV": -2.54, "lower_mark_eV": -5.2, "upper_mark_eV": -0.8}, "Fe 3d": {"electrons_per_atom": 5.7, "centre_eV": -5.94, "lower_mark_eV": -7.4, "upper_mark_eV": -2.2}, "O 2p": {"electrons_per_atom": 5.2, "centre_eV": -3.27, "lower_mark_eV": -6.3, "upper_mark_eV": -0.8}}, "shares_within_0.3_eV_of_the_valence_band_top_percent": {"O 2p": 75, "Ni 3d": 11, "Fe 3d": 11, "Zn 3d": 2, "the rest": 1}, "shares_within_0.3_eV_of_the_conduction_band_bottom_percent": {"Fe 3d": 92, "O 2p": 5, "Ni 3d": 1, "the rest": 2}, "shares_of_the_highest_filled_state_percent": {"O 2p": 76, "Ni 3d": 12, "Fe 3d": 10, "Zn 3d": 1, "the rest": 1}, "shares_of_the_lowest_empty_state_percent": {"Fe 3d": 94, "Ni 3d": 2, "O 2p": 2, "the rest": 2}, "other_spins_edge_below_the_valence_band_top_eV": 0.6, "other_spins_edge_above_the_conduction_band_bottom_eV": 0.47, "top_and_bottom_have_opposite_spins": true}, "structure": {"cell": {"a": 5.96, "c": 14.467}, "sites": [["Zn", "3a", 0, 0, 0], ["Ni", "3a", 0, 0, 0.3773], ["Fe", "3a", 0, 0, 0.7553], ["Fe", "9b", 0.1647, 0.8353, 0.2118], ["O", "3a", 0, 0, 0.136], ["O", "3a", 0, 0, 0.6223], ["O", "9b", 0.1596, 0.8404, 0.4655], ["O", "9b", 0.1783, 0.8217, 0.9555]], "relaxed_in": "r²SCAN+U (U = 2.4 eV on Ni and 2.5 eV on Fe)", "starting_structure": "a calculated one from the Materials Project"}, "ground_state": {"method": "r²SCAN+U", "program": "our DFT code", "energy_above_hull_meV_per_atom": 8, "magnetic_order": "ferrimagnetic"}, "notes_on_the_results": {"notes": ["The remaining notes are on the crystal's structure and ground state.", "Learned potentials relaxed some other structures of this formula and put them higher, and DFT didn't calculate them, so one may still be lower."]}, "run_times": {"this_property": ["Our DFT code, r²SCAN+U single point with density of states (14 atoms, 5×5×5 k-mesh, 12×12×12 k-mesh for the density of states, spin-polarised): 98 s on 16 vCPUs (AMD EPYC)."]}}